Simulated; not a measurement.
{"formula": "Li2EuGe", "space_group": "Pmmn", "property": "magnetic ground state among collinear orders", "method": {"name": "r²SCAN", "program": "dft", "known_error": "On compounds whose moments are Eu's in our tests, it told rightly whether a magnet has a net moment or is an antiferromagnet in 40 of 65, gave a net moment to 25 of the 51 antiferromagnets, and gave moments to all 6 that have no magnetic order. Its competing phases and elements may have used any of our builds. Put on one zero, their energies agreed within 0.13 meV per atom in nine of ten, but about one magnetic run in fifty ended in another state."}, "notes": ["The moments are spins alone, and a site's is that within a sphere whose radius is about 0.4 of its atom's shortest bond.", "The polarisation is averaged over about 0.1 eV.", "Eu's filled 4f levels lie too high, and can add states of one spin at the Fermi level, so the polarisation may be far too large.", "r²SCAN puts Eu's filled 4f levels too high, which narrows the gap of a compound of divalent Eu or closes it, and its volume can be 5% too small.", "r²SCAN can choose the wrong magnetic order in a metal."], "caution": "Some of these results are doubtful; see the notes after them.", "values": {"magnetic_order": "ferromagnetic", "kind_of_order_is_decided_in_this_method": true, "net_moment_μB_per_formula_unit": 7.01, "magnetisation_T": 0.93, "site_moments_μB": {"Eu": 6.84, "Ge": -0.09}, "spin_polarisation_at_fermi_level_percent": 91, "list_of_orders": [{"order": "parallel spins", "energy_meV_per_magnetic_atom": 0}, {"order": "spins opposed in 1/4 of the Eu–Eu pairs at 3.87 Å, half at 4.61 Å and none at 6.44 Å", "energy_meV_per_magnetic_atom": 11.8}, {"order": "spins opposed in none of the Eu–Eu pairs at 3.87 Å, none at 4.61 Å and all at 6.44 Å", "energy_meV_per_magnetic_atom": 12.3}, {"order": "spins opposed in half of the Eu–Eu pairs at 3.87 Å, none at 4.61 Å and none at 6.44 Å", "energy_meV_per_magnetic_atom": 14.3}, {"order": "spins opposed in all of the Eu–Eu pairs at 3.87 Å, none at 4.61 Å and all at 6.44 Å", "energy_meV_per_magnetic_atom": 33}]}, "structure": {"origin_choice": 2, "cell": {"a": 4.612, "b": 5.931, "c": 6.445}, "sites": [["Li", "4e", 0.25, 0.0267, 0.0978], ["Eu", "2a", 0.25, 0.25, 0.5728], ["Ge", "2b", 0.25, 0.75, 0.7676]], "relaxed_in": "r²SCAN", "starting_structure": "a calculated one from the Alexandria database"}, "ground_state": {"method": "r²SCAN", "program": "dft", "energy_above_hull_meV_per_atom": 0}, "notes_on_the_results": {"notes": ["By their coarse meshes of k-points, the list's energies can be several meV off.", "This is the lowest state found from 11 collinear starts. The list's distances and energies, per Eu, are from rougher runs with fewer k-points, on the structure relaxed from parallel spins. With the full k-points, and relaxed only where that promised a gain, the best other state of short period (spins opposed in none of the pairs at 3.87 Å, none at 4.61 Å and all at 6.44 Å) lies 11.5 meV per Eu higher. An order that turns over less often, as with two layers up and two down, or unevenly, as with one spin in four, lies closer to parallel spins, at +8.6 meV per Eu with the full k-points, but isn't counted as the best other state. The list leaves out further states, from +24 up."]}}